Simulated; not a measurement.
{"property": "binding of a point defect to a dislocation", "host": "GaSb", "host_structure": "zinc-blende", "dislocation": "90° Shockley partial", "burgers_vector": "1/6⟨112⟩, 2.50 Å long", "line": "⟨110⟩", "glide_plane": "{111}", "core": "Sb core", "form": "glide set, with the double-period reconstruction", "defect": "Bi in place of Sb", "series": ["Substitutes for Sb, and its vacancy, at the 90° Shockley partial (Sb core; double period) in GaSb, by defect", "Bi in place of Sb at the dislocations of GaSb, by dislocation"], "definition": "The defect's energy in the perfect crystal less that at its best place found at the core, each over the same cell without it, so that a positive value means attraction. The defect is defined by the atoms added and removed, and may take any shape. The main value has the Fermi level at the middle of each method's own gap, and on each side the charge that HSE06 makes stable there, among those found. The cores' own bands keep their filling.", "cell": "A periodic cell of 576 atoms, 17.3 Å long along the line, has two straight dislocations of opposite sign, joined by a ribbon of intrinsic stacking fault. Each lies 21 Å from the nearest other, and the cell was strained to cancel its mean stress, except along the line. The two cores are chemically unlike, and can carry opposite charges, which shifts each one's electrostatic potential. One dislocation takes the defect.", "method": "Plane-wave PAW DFT in our DFT code, at 0 K, with no vibrations or spin–orbit coupling. Every run has a cutoff of 330 eV (the middle of its fade, and below the program's default for many elements), with our DFT code's larger frozen core for Sb, and Gaussian smearing of 0.01 eV. r²SCAN relaxed the structures, at its own lattice. The values in HSE06 and a dielectric-dependent r²SCAN hybrid (6.4% exact exchange, which is 1/ε∞ in r²SCAN) are single points on those. Each supercell's energy follows our DFT code's search for lower electronic states, magnetic ones included. The reference is a perfect supercell of 576 atoms with the same length along the line. Forces are under 0.02 eV/Å, at the k-point (¼, ¼, ¼). Charged cells have Kumagai and Oba's correction, with r²SCAN's static permittivity (a mean of 16.8), and the two cells are aligned by the potential at the atoms farthest from the cores. A charge counts only where our own test finds its carriers bound to the defect, and not spread through the cell or along a core. A carrier that only a hybrid's own relaxation would trap is missed.", "search": "At the core the learned potential PET-MAD made 64 relaxations, from unlike sites and from random leaps. At each charge of the main search another learned potential relaxed 44 starts. DFT relaxed 23 structures: the lowest of those and some sites picked for their strain or bonding, and at other charges its own lowest and some with a bond opened, and some in or beside the form in which the clean core traps a pair of carriers. The perfect crystal was searched likewise, with 3 in DFT.", "known_errors": "This kind of calculation missed its small check against measurements. In Si, r²SCAN binds neutral O 44% and neutral B 90% more strongly than measured, and neutral Au 53% more weakly, though measurements average over sites. A weaker check of sites, mostly against images of nitride alloys, passed with 9 of 10: in eight cases in GaN, AlN and diamond (four from one experiment) r²SCAN puts the solute on the observed side of the core, as its size alone would, and in GaN it picks the dislocation that gathers more Al, but not the one that gathers more Mg. Binding energies in other hosts, and the charge levels, are unchecked. In 15 repeats, a cell with 1.8 times the atoms changed r²SCAN's binding by 0.025 eV (3%) on average, and by up to 0.08 eV (20%) for a charged dopant in GaAs. In 5, a longer line changed it by 0.016 eV (1%) on average. In 29 random cases, two searches from different seeds, one twice as wide and neither with exchanges of atoms, gave main values within 0.05 eV in 25. For a vacancy and an interstitial in SiC they differed by 0.6 and 0.7 eV (19 and 66%). In 6 cases the energy at some charge differed by over 0.1 eV, so the other charges and the levels are less sure. On 67 bindings in 14 semiconductors, r²SCAN in VASP differed by 0.024 eV (2%) on average, and at most by 0.18 eV (43%), for Cu in InP. That leaves out five in which VASP ended in another spin state, and those in which it gave no value. In 58 tests of r²SCAN, PBEsol and RPBE on small cells, these settings gave forces within 0.5% of those at 600 eV with the default cores.", "doubts": ["Some of these results are doubtful; see the notes after them."], "charge": {"at_the_core": 0, "in_the_perfect_crystal": 0}, "binding_energy_eV": {"r²SCAN": 0.15, "HSE06": 0.14, "dielectric-dependent r²SCAN hybrid": 0.15}, "agreement": "All find attraction. They span 0.01 eV, or 7% of their mean size.", "by_charge": {"+2": {"r²SCAN at the core": "leaves holes in a band", "r²SCAN in the perfect crystal": "leaves holes in a band"}, "0": {"r²SCAN at the core": "3 Ga + 1 Sb at 2.72–2.99 Å, 0.0 μB", "r²SCAN in the perfect crystal": "4 Ga at 2.72 Å, 0.0 μB", "binding_eV": {"r²SCAN": 0.15, "HSE06": 0.14}}, "−2": {"r²SCAN at the core": "3 Ga + 1 Sb at 2.71–3.21 Å, 0.0 μB, but not stable while the clean core is neutral, so the core itself may hold these carriers", "r²SCAN in the perfect crystal": "leaves electrons in a band"}}, "charge_levels": {"about": "Transitions between the charges that count, in eV above the perfect crystal's valence edge, so with no shallow, hydrogen-like ones. HSE06 has only the charges that r²SCAN makes stable, or nearly so, in or near its gap, at the core or in the crystal. The core's are given only within the window in which the clean core stays neutral, as judged by the clean array's bands and by opening a bond to trap two carriers. Here it's narrowed by a deeper trap, which separate runs found by relaxing a guest's charged form without the guest.", "r²SCAN": {"crystal's_gap": 0.42, "in_the_perfect_crystal": "none found", "window": [0.07, 0.2], "at_the_core": "none found", "binding_eV_with_the_Fermi_level_at_the_window's_ends": [0.15, 0.18]}, "HSE06": {"crystal's_gap": 0.78, "in_the_perfect_crystal": "none found", "window": [0.1, 0.42], "at_the_core": "none found", "binding_eV_with_the_Fermi_level_at_the_window's_ends": [0.14, 0.14]}}, "by_place": {"about": "r²SCAN's binding at each unlike place that it relaxed, with the charge 0 there and in the perfect crystal. It leaves out 1 where the defect didn't hold that charge or the other dislocation changed, which may be lower.", "columns": ["x from the core's middle (Å)", "y", "the clean site's volume (% over the crystal's)", "nearest atoms", "binding (eV)"], "rows": [[-0.2, -0.9, 6.0, "3 Ga + 1 Sb at 2.72–2.99 Å", 0.15], [0.8, -0.9, 5.1, "3 Ga + 1 Sb at 2.72–2.99 Å", 0.14], [3.5, -0.8, 8.0, "3 Ga + 1 Sb at 2.71–2.99 Å", 0.12], [-3.0, -0.9, 8.5, "3 Ga + 1 Sb at 2.71–2.99 Å", 0.12], [-9.8, 10.0, 0.2, "4 Ga at 2.72 Å", 0.0, "between the dislocations"], [-2.2, -4.5, -5.3, "4 Ga at 2.66–2.69 Å", -0.09]]}, "structures_in_r²SCAN": {"about": "Of the main states. Atoms are given in Å from the guest, with z along the line, and at the core y normal to {111}. The crystal's nearest neighbours are 2.66 Å apart. A Löwdin charge depends on its basis, and suits only a comparison of the two places.", "clean_core": {"period_ang": 8.67, "in_8.67_ang_of_line": {"rings_of_3_4_5_or_7_atoms": {"5": 4, "7": 8}, "atoms_without_their_four_usual_neighbours": {"Sb bonded to 3 Ga and 1 Sb": 4}}, "shortest_and_longest_bonds_ang": {"Ga–Sb": [2.6, 2.78], "Sb–Sb": [2.91, 2.91]}, "least_and_greatest_bond_angle_deg": [95, 134]}, "at_the_core": {"ang_from_the_core's_middle": 0.9, "side": "the extra half-plane's (compressed)", "clean_site's_Voronoi_volume_percent_over_the_crystal's": 6.0, "clean_site's_neighbours": {"Ga": 3, "Sb": 1}, "electron's_potential_energy_at_the_clean_site_over_the_far_atoms'_eV": -0.55, "nearest_atoms": "3 Ga + 1 Sb at 2.72–2.99 Å", "ang_off_its_site": 0.07, "host_atoms_that_moved_over_0.3_bonds": 0, "Lowdin_charge_e": 0.26, "moment_added_to_the_cell_muB": 0.0, "atoms": ["Bi 0.00 0.00 0.00", "Ga 1.41 1.22 1.97", "Ga 0.43 -2.67 -0.53", "Ga -0.33 1.16 -2.51", "Sb -2.73 0.02 1.23", "Sb -2.78 0.19 -2.93", "Sb 3.81 0.18 1.39", "Sb -2.00 -3.55 -0.72", "Sb 0.65 3.77 1.59", "Sb 1.71 -3.50 1.60", "Ga -4.00 1.12 -0.79", "Ga -3.13 -2.58 1.43", "Sb 1.13 -0.01 4.35", "Sb 1.12 -0.01 -4.38", "Ga 0.60 -2.58 3.81", "Sb 0.42 3.72 -2.78", "Ga -0.82 4.58 -0.59", "Sb 1.70 -3.53 -2.70"]}, "in_the_perfect_crystal": {"nearest_atoms": "4 Ga at 2.72 Å", "ang_off_its_site": 0.0, "host_atoms_that_moved_over_0.3_bonds": 0, "Lowdin_charge_e": 0.23, "moment_added_to_the_cell_muB": 0.0, "relaxation_volume_from_the_cell's_pressure_ang3": 5.8, "atoms": ["Bi 0.00 0.00 0.00", "Ga -1.28 0.91 -2.22", "Ga -1.28 0.91 2.22", "Ga 0.00 -2.72 0.00", "Ga 2.56 0.91 0.00", "Sb 0.00 0.00 4.35", "Sb 0.00 0.00 -4.35", "Sb 1.26 -3.56 2.18", "Sb 3.77 0.00 2.18", "Sb 1.26 -3.56 -2.18", "Sb -2.52 -3.56 0.00", "Sb -1.26 3.56 -2.18", "Sb -1.26 3.56 2.18", "Sb 2.51 3.56 0.00", "Sb -3.77 0.00 2.18", "Sb -3.77 0.00 -2.18", "Sb 3.77 0.00 -2.18"]}}, "notes_on_the_results": {"doubts": ["In r²SCAN the clean cell would itself take up charge at that Fermi level, so the neutral line isn't the true reference there.", "Our DFT code warned of gap_may_close in HSE06 and the dielectric-dependent r²SCAN hybrid."]}, "run_times": ["r²SCAN relaxation of the host alone in the dipole's cell, with a search for lower electronic states, in our DFT code (576 atoms): 64 s on one H100.", "a search of a defect's sites and shapes, with the learned potential PET-MAD, 2 runs (576 atoms): 249 to 328 s each on 16 vCPUs (AMD EPYC).", "r²SCAN relaxation of the defect in the dipole's cell, with a search for lower electronic states, in our DFT code, 23 runs (576 atoms): 59 to 103 s each on one H100.", "relaxations with a learned potential, and not DFT, 6 runs (576 atoms): 4 to 12 s each on one shared H100.", "r²SCAN relaxation of the host after the guest has left, in the dipole's cell, with a search for lower electronic states, in our DFT code, 2 runs (576 atoms): 71 to 97 s each on one H100.", "HSE06 single point of the defect in the dipole's cell, with a search for lower electronic states, in our DFT code, 3 runs (576 atoms): 143 to 155 s each on one H100.", "HSE06 single point of the host alone in the dipole's cell, with a search for lower electronic states, in our DFT code (576 atoms): 132 s on one H100.", "r²SCAN relaxation of carriers that the clean core traps, in the dipole's cell, with a search for lower electronic states, in our DFT code, 2 runs (576 atoms): 67 to 74 s each on one H100.", "HSE06 single point of carriers that the clean core traps, in the dipole's cell, with a search for lower electronic states, in our DFT code (576 atoms): 142 s on one H100.", "dielectric-dependent r²SCAN hybrid single point of the defect in the dipole's cell, with a search for lower electronic states, in our DFT code (576 atoms): 179 s on one H100.", "dielectric-dependent r²SCAN hybrid single point of the host alone in the dipole's cell, with a search for lower electronic states, in our DFT code (576 atoms): 180 s on one H100.", "r²SCAN relaxation of the host alone in the perfect supercell, with a search for lower electronic states, in our DFT code (576 atoms): 57 s on one H100.", "r²SCAN relaxation of the defect in the perfect supercell, with a search for lower electronic states, in our DFT code, 3 runs (576 atoms): 60 to 85 s each on one H100.", "HSE06 single point of the defect in the perfect supercell, with a search for lower electronic states, in our DFT code (576 atoms): 145 s on one H100.", "HSE06 single point of the host alone in the perfect supercell, with a search for lower electronic states, in our DFT code (576 atoms): 136 s on one H100.", "dielectric-dependent r²SCAN hybrid single point of the defect in the perfect supercell, with a search for lower electronic states, in our DFT code (576 atoms): 179 s on one H100.", "dielectric-dependent r²SCAN hybrid single point of the host alone in the perfect supercell, with a search for lower electronic states, in our DFT code (576 atoms): 161 s on one H100."]}